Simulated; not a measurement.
{"formula": "Fe2InSnO6", "space_group": "P1", "property": "electric field gradients and quadrupole couplings", "method": {"name": "r²SCAN+U (U = 2.5 eV on Fe)", "program": "dft", "known_error": "In our tests on 74 crystals, none a known magnet or with a U, 83 quadrupole couplings lay typically 10% from the measured ones, but small ones can be far off, and in four salts with nearly degenerate d orbitals Fe's Mössbauer splittings were mostly 1.6 to 3 times too large."}, "notes": ["The gradients are for atoms at rest. Vzz is the tensor's principal value of largest size. A coupling is the size of eQVzz/h, for the isotope's tabulated quadrupole moment Q (Stone, IAEA, INDC(NDS)-0833, 2021). A site's number counts its element's sites in the structure's order.", "Spin–orbit coupling is left out, which can move the gradients at and beside In and Sn. In our tests it moved some heavy elements' by next to nothing, and Bi's in Bi₂Se₃ by over half.", "The gradients are those of the magnetic state, whose order, uneven filling of the orbitals or slight distortion can give a site a gradient or an asymmetry that the structure's symmetry forbids. Where it makes a site's atoms differ, the largest is given. An NQR line leaves out the hyperfine field of that order, which would split it.", "The remaining notes are on the crystal's structure and ground state.", "In our tests on oxides, the gap in r²SCAN with a U missed measured ones by 0.5 eV on average, and was about as often too wide as too narrow.", "r²SCAN+U can choose the wrong magnetic order, or give one to a crystal that really has none.", "With a U, an order of the d orbitals can distort a crystal far more than it really does."], "caution": "Some of these results are doubtful; see the notes after them.", "structure": {"cell": {"a": 5.291, "b": 5.331, "c": 5.586, "alpha": 90.84, "beta": 117.63, "gamma": 119.67}, "sites": [["Fe", "1a", 0, 0, 0], ["Fe", "1a", 0.0014, 0.5036, 0.4954], ["In", "1a", 0.4243, 0.712, 0.1377], ["Sn", "1a", 0.4175, 0.2081, 0.626], ["O", "1a", 0.202, 0.3926, 0.3199], ["O", "1a", 0.205, 0.2849, 0.8199], ["O", "1a", 0.4964, 0.1129, 0.3108], ["O", "1a", 0.5332, 0.9223, 0.8168], ["O", "1a", 0.8987, 0.6107, 0.8103], ["O", "1a", 0.9258, 0.8167, 0.3143]], "relaxed_in": "r²SCAN+U (U = 2.5 eV on Fe)", "starting_structure": "a calculated one from the Alexandria database"}, "values": {"sites": {"Fe1": {"Vzz_1e21_V_per_m2": 2.15, "asymmetry": 0.42}, "Fe2": {"Vzz_1e21_V_per_m2": 17.0, "asymmetry": 0.22}, "In": {"Vzz_1e21_V_per_m2": 6.4, "asymmetry": 0.17, "Vzz_axis": "at 70° to its shortest bond (to O)", "isotope": "115In", "quadrupole_coupling_size_MHz": 119, "highest_NQR_line_MHz": 19.8}, "Sn": {"Vzz_1e21_V_per_m2": -2.37, "asymmetry": 1.0}, "O1": {"Vzz_1e21_V_per_m2": 3.98, "asymmetry": 0.89, "isotope": "17O", "quadrupole_coupling_size_MHz": 2.46, "highest_NQR_line_MHz": 0.662}, "O2": {"Vzz_1e21_V_per_m2": 5.97, "asymmetry": 0.81, "isotope": "17O", "quadrupole_coupling_size_MHz": 3.7, "highest_NQR_line_MHz": 1.01}, "O3": {"Vzz_1e21_V_per_m2": 4.28, "asymmetry": 0.76, "isotope": "17O", "quadrupole_coupling_size_MHz": 2.65, "highest_NQR_line_MHz": 0.729}, "O4": {"Vzz_1e21_V_per_m2": 5.97, "asymmetry": 0.82, "isotope": "17O", "quadrupole_coupling_size_MHz": 3.7, "highest_NQR_line_MHz": 1.01}, "O5": {"Vzz_1e21_V_per_m2": 5.41, "asymmetry": 0.85, "isotope": "17O", "quadrupole_coupling_size_MHz": 3.35, "highest_NQR_line_MHz": 0.908}, "O6": {"Vzz_1e21_V_per_m2": 4.01, "asymmetry": 0.88, "isotope": "17O", "quadrupole_coupling_size_MHz": 2.48, "highest_NQR_line_MHz": 0.67}}}, "ground_state": {"method": "r²SCAN+U", "program": "dft", "energy_above_hull_meV_per_atom": 39, "magnetic_order": "ferrimagnetic"}, "notes_on_the_results": {"notes": ["By Löwdin's projections, In's p orbital along the axis of Vzz holds 0.40 electrons, and the two across it 0.42 each on average. These counts move charge from anions to cations, so they compare only between sites with like neighbours, and to about 0.03 electron. In our tests an imbalance of under 0.2 electron followed the gradient poorly.", "Where the asymmetry is near 1, Vzz's sign and axis say little.", "The remaining notes are on the crystal's structure and ground state.", "The crystal's relaxation began in space group R3 with 10 atoms in the primitive cell, and didn't keep that symmetry.", "The lowest calculated mixture of competing phases rests on the fitted energy of Fe, with which that metal's compounds are usually off by 0.1 eV for each of its atoms, and seldom by over 0.3. Alloys and other metal-rich compounds of Fe are left out in r²SCAN+U, and one of them might lower the mixture.", "The electrons with a U may settle in several states, and this is the lowest that a search found in this cell."]}, "run_times": {"this_property": ["r²SCAN+U single point with electric field gradients (10 atoms, 7×7×7 k-mesh, spin-polarised): 29 s on 16 vCPUs (AMD EPYC).", "r²SCAN+U single point (10 atoms, 7×7×7 k-mesh, spin-polarised): 47 s on 16 vCPUs (AMD EPYC).", "Together these used 20 vCPU-minutes."]}}